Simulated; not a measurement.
{"formula": "Cu5Si", "space_group": "Cmmm", "property": "shifts of the vibrations at Γ with pressure", "method": {"name": "harmonic modes at Γ, from force constants by perturbation theory in r²SCAN, in cells with 2% less and more volume, with the shape and atoms relaxed", "program": "The DFT code, with our own scripts for the modes and their slopes", "known_error": "In our only test on a metal, Sb, the slope was nearly twice the measured one, while in 14 insulators without moments, half of 62 measured slopes, all under 10 cm⁻¹ per GPa, were met within 0.4."}, "notes": ["A Grüneisen parameter is −d ln ν/d ln V, and a slope is that times the frequency over the bulk modulus, both at zero pressure and 0 K.", "In our tests, two codes' Grüneisen parameters differed by up to 0.15 for lines above 170 cm⁻¹, and mostly by up to 0.4 for those from 90 to 150, and none under 90 was compared. For a line near 90 cm⁻¹ that pressure softens fast, they were −5.9 and −4.4.", "In our tests on 20 non-magnetic metals in r²SCAN, 1.5 times the k-points along each axis changed the highest line's Grüneisen parameter by 3% or less in 18, and by 10 and 14% in the other two.", "The k-points can move a metal's low modes far: in our tests a denser mesh raised one by half in one metal, and made a large imaginary one real in another."], "caution": "Some of these results are doubtful; see the notes after them.", "structure": {"cell": {"a": 3.627, "b": 10.497, "c": 3.64}, "sites": [["Cu", "2a", 0, 0, 0], ["Cu", "4i", 0, 0.3337, 0], ["Cu", "4j", 0, 0.1629, 0.5], ["Si", "2c", 0.5, 0, 0.5]], "relaxed_in": "r²SCAN", "starting_structure": "a calculated one from the Alexandria database"}, "values": {"highest_mode_slope_cm-1_per_GPa": 3.8, "highest_mode_gruneisen_parameter": 2.22, "least_gruneisen_parameter_of_modes_from_50_cm-1": 1.93, "modes": [{"frequency_cm-1": 142, "symmetry": "B3u", "allowed_in": "infrared", "gruneisen_parameter": 2.9, "slope_cm-1_per_GPa": 2.5, "kinetic_energy_and_motion": "Cu 100%"}, {"frequency_cm-1": 153, "symmetry": "B3g", "allowed_in": "Raman", "gruneisen_parameter": 2.1, "slope_cm-1_per_GPa": 1.9, "kinetic_energy_and_motion": "Cu 100%"}, {"frequency_cm-1": 155, "symmetry": "B1u", "allowed_in": "infrared", "gruneisen_parameter": 2.6, "slope_cm-1_per_GPa": 2.5, "kinetic_energy_and_motion": "Cu 100%"}, {"frequency_cm-1": 156, "symmetry": "B1g", "allowed_in": "Raman", "gruneisen_parameter": 2.0, "slope_cm-1_per_GPa": 1.9, "kinetic_energy_and_motion": "Cu 100%"}, {"frequency_cm-1": 164, "symmetry": "B2u", "allowed_in": "infrared", "gruneisen_parameter": 2.3, "slope_cm-1_per_GPa": 2.3, "kinetic_energy_and_motion": "Cu 99%"}, {"frequency_cm-1": 164, "symmetry": "Ag", "allowed_in": "Raman", "gruneisen_parameter": 2.3, "slope_cm-1_per_GPa": 2.3, "kinetic_energy_and_motion": "Cu 100%"}, {"frequency_cm-1": 190, "symmetry": "B3g", "allowed_in": "Raman", "gruneisen_parameter": 2.54, "slope_cm-1_per_GPa": 2.9, "kinetic_energy_and_motion": "Cu 100%"}, {"frequency_cm-1": 199, "symmetry": "B3u", "allowed_in": "infrared", "gruneisen_parameter": 2.1, "slope_cm-1_per_GPa": 2.5, "kinetic_energy_and_motion": "Cu 88%"}, {"frequency_cm-1": 211, "symmetry": "B2u", "allowed_in": "infrared", "gruneisen_parameter": 1.93, "slope_cm-1_per_GPa": 2.5, "kinetic_energy_and_motion": "Cu 88%"}, {"frequency_cm-1": 213, "symmetry": "B1u", "allowed_in": "infrared", "gruneisen_parameter": 2.3, "slope_cm-1_per_GPa": 3.0, "kinetic_energy_and_motion": "Cu 58%, Si 42%"}, {"frequency_cm-1": 220, "symmetry": "Ag", "allowed_in": "Raman", "gruneisen_parameter": 2.39, "slope_cm-1_per_GPa": 3.2, "kinetic_energy_and_motion": "Cu 100%"}, {"frequency_cm-1": 229, "symmetry": "B1g", "allowed_in": "Raman", "gruneisen_parameter": 2.56, "slope_cm-1_per_GPa": 3.6, "kinetic_energy_and_motion": "Cu 100%"}, {"frequency_cm-1": 272, "symmetry": "B1u", "allowed_in": "infrared", "gruneisen_parameter": 2.51, "slope_cm-1_per_GPa": 4.2, "kinetic_energy_and_motion": "Cu 50%, Si 50%; stretches Cu–Si"}, {"frequency_cm-1": 277, "symmetry": "B3u", "allowed_in": "infrared", "gruneisen_parameter": 2.38, "slope_cm-1_per_GPa": 4.0, "kinetic_energy_and_motion": "Si 80%, Cu 20%; stretches Cu–Si"}, {"frequency_cm-1": 282, "symmetry": "B2u", "allowed_in": "infrared", "gruneisen_parameter": 2.22, "slope_cm-1_per_GPa": 3.8, "kinetic_energy_and_motion": "Si 79%, Cu 21%; stretches Cu–Si"}], "bulk_modulus_GPa": 164, "percent_change_of_axes_for_1_percent_of_volume": {"a": 0.42, "b": 0.15, "c": 0.42}}, "ground_state": {"method": "r²SCAN", "program": "dft", "energy_above_hull_meV_per_atom": 28, "magnetic_order": "none"}, "notes_on_the_results": {"notes": ["If it's really a metal, free electrons largely hide the infrared lines.", "A separate calculation of its harmonic spectrum, by frozen waves, found no imaginary mode at its own wavevectors.", "The remaining notes are on the crystal's structure and ground state.", "Another structure of this formula, one from Alexandria in space group P-62m, lies 13 meV per atom below the crystal."]}, "run_times": {"this_property": ["r²SCAN relaxation in a fixed cell, 8 runs (6 atoms, 1,344 k-points): from 9 s (1 step) to 19 s (3 steps) on 16 vCPUs (Intel Xeon), summing to 1.8 min.", "r²SCAN DFPT Γ-point phonons with their ground state, 3 runs (6 atoms, 1,344 k-points): 6.9 to 14 min each on 16 vCPUs, summing to 31 min.", "Together these used 8.6 vCPU-hours."]}}